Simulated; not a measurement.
{"formula": "VO(PO4)", "space_group": "P4/n", "property": "surface energy and band edges", "of": {"face": "(0 0 1)", "termination": "O, with V at 1.58 Å beneath it as cut"}, "method": {"name": "r²SCAN+rVV10 on a slab, with HSE06 for the band edges that are marked so", "program": "dft", "known_error": "In our tests on ten faces, ionisation energies were on average 0.4 eV off in HSE06 and 0.8 in r²SCAN, and up to 1.1 and 1.7 too low (MgO), and seven faces' affinities 0.3 and 0.4 eV off on average, and up to 0.9 and 1.2; the surface energy is untested."}, "notes": ["Layers, chains or molecules can stay where the learned potential left them, with forces under the limit, so the outer atoms' moves are unsure.", "The cut isn't flat, but goes round some atoms.", "The cut breaks no bond between nearest neighbours.", "The slab is bare and stoichiometric. A learned potential (PET-OMat) chose its cut and starting positions, from which r²SCAN+rVV10 relaxed it, with its middle held. A reconstruction may have been missed.", "The remaining notes are on the crystal's structure and ground state.", "In our tests on thirteen oxides of pentavalent V, the gap in r²SCAN was from 13% narrower than the measured one to 30% wider, and more often wider."], "values": {"surface_energy_J_per_m2": 0.3, "cleavage_energy_meV_per_A2": 37.5, "ionisation_energy_eV": 8.9, "electron_affinity_eV": 6.56, "ionisation_energy_hse06_eV": 9.66, "electron_affinity_hse06_eV": 6.01, "gap_at_face_eV": 2.33, "tensile_surface_stress_averaged_over_directions_N_per_m": 0.6, "outer_atoms_move_out_from_slab_middle_A": {"O": 0.03}}, "structure": {"origin_choice": 2, "cell": {"a": 6.006, "c": 4.243}, "sites": [["V", "2c", 0.25, 0.25, 0.2957], ["P", "2a", 0.25, 0.75, 0], ["O", "2c", 0.25, 0.25, 0.667], ["O", "8g", 0.05, 0.6961, 0.7903]], "relaxed_in": "r²SCAN+rVV10", "starting_structure": "a calculated one from the Materials Project", "slab": {"atoms": 70, "thickness_A": 21.2, "surface_cell": {"a": 6.01, "b": 6.01, "gamma": 90.0}}}, "ground_state": {"method": "r²SCAN+rVV10", "program": "dft", "energy_above_hull_meV_per_atom": 0, "magnetic_order": "none"}, "run_times": {"this_property": ["The learned potential PET-OMat, first guess at the structure, which DFT may not use (14 atoms): 12 s on 4 vCPUs (AMD EPYC).", "The learned potential PET-OMat, screening and relaxations of candidate slabs (at most 128 atoms, 14 faces): 8.7 min on 16 vCPUs (Intel Xeon).", "r²SCAN+rVV10 relaxation in a fixed cell, 2 runs (9 k-points, cell with vacuum): 16 s (70 atoms, 3 steps) and 24 s (42 atoms, 9 steps) on 16 vCPUs (AMD EPYC).", "r²SCAN+rVV10 single point, 2 runs (16 k-points, cell with vacuum): 11 s (42 atoms) and 14 s (70 atoms) on 16 vCPUs (AMD EPYC).", "r²SCAN+rVV10 single point, 2 runs: 9 s (14 atoms, 96 k-points) and 13 s (42 atoms, 4 k-points, cell with vacuum) on 4 vCPUs (AMD EPYC).", "r²SCAN+rVV10 single point with band energies (70 atoms, 16 k-points, bands at 11 k-points, cell with vacuum): 22 s on 16 vCPUs (AMD EPYC).", "r²SCAN+rVV10 single point with band energies (14 atoms, 54 k-points, bands at 1 k-point): 6 s on 4 vCPUs (AMD EPYC).", "HSE06 single point with band energies (14 atoms, 54 k-points, bands at 4 k-points): 14 s on 16 vCPUs (AMD EPYC).", "HSE06 single point (42 atoms, 4 k-points, cell with vacuum): 23 s on 16 vCPUs (AMD EPYC).", "Together these used 2.9 vCPU-hours."]}}